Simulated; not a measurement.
{"formula": "SrBi2Ta2O9", "space_group": "I4/mmm", "property": "orbital make-up of the electronic states", "method": {"name": "r²SCAN, with Löwdin's projections of the states", "program": "our DFT code", "known_error": "In our tests on 61 crystals, our DFT code and VASP agreed within 0.05 eV on a centre and 1 point on a share nine times in ten, but another choice of orbitals often changes a share by 10 to 60% of itself, and typically moves a centre by 0.1 eV, or by 0.3 for an early metal's d and 0.7 for a metal's p."}, "notes": ["Our DFT code projects the states on free atoms' orbitals, made orthogonal by Löwdin's method, and our own script averages over energy, so counts and shares are approximate.", "A shell's centre is the mean energy of the middle 80% of its filled states, over all its element's atoms, and its marks are the means around their 10% and 90% points. Its count includes its share of the bonds, so a formally empty shell has one too.", "What a shell has below the lowest energy that is counted, as in the 2s bands of N, O and F, is left out, so its count can be short.", "Energies are from the valence-band top, and states are counted down to −12 eV, or −17 for Bi 6s. A shell may have gaps between its marks, so its centre is a mean and needn't be a level. Weight in a distant band can pull a mark far out, and the centre too.", "The shares of the highest filled and the lowest empty state are means over any states that are degenerate with them. Those within 0.3 eV can differ, since a flatter band nearby can outweigh that state.", "The rest of the states lies in shells that aren't named, such as most elements' outer s, or in no orbital, as between the atoms. Most metals' empty p shells aren't projected on, so their neighbours' counts and shares take in part of that weight.", "The empty d shell of Sr is projected on for the shares, and not for the counts.", "The d shell of Sr is wide enough to take in part of the neighbours' states, so its weight in the filled states can be too high.", "These states are calculated without spin–orbit coupling, which would split Bi 6p and Ta 5d.", "The remaining notes are on the crystal's structure and ground state.", "A real form can lie above another if it is made at high pressure or temperature. DFT can also misrank two forms, as r²SCAN puts rutile above anatase, and hcp Co above bcc.", "With spin–orbit coupling a gap in r²SCAN is usually too narrow, so it needn't be nearer the real one than the gap without."], "structure": {"cell": {"a": 3.905, "c": 24.673}, "sites": [["Sr", "2a", 0, 0, 0], ["Bi", "4e", 0, 0, 0.2005], ["Ta", "4e", 0, 0, 0.4138], ["O", "2b", 0, 0, 0.5], ["O", "4d", 0, 0.5, 0.25], ["O", "4e", 0, 0, 0.3377], ["O", "8g", 0, 0.5, 0.0774]], "relaxed_in": "r²SCAN", "starting_structure": "a calculated one from the Materials Project"}, "values": {"filled_shells": {"Bi 6s": {"electrons_per_atom": 1.8, "centre_eV": -8.76, "lower_mark_eV": -10.3, "upper_mark_eV": -1.9}, "Bi 6p": {"electrons_per_atom": 1.3, "centre_eV": -3.67, "lower_mark_eV": -5.3, "upper_mark_eV": -1.7}, "Ta 5d": {"electrons_per_atom": 2.3, "centre_eV": -3.88, "lower_mark_eV": -5.5, "upper_mark_eV": -2.0}, "O 2p": {"electrons_per_atom": 5.0, "centre_eV": -2.49, "lower_mark_eV": -5.0, "upper_mark_eV": -0.7}}, "shares_within_0.3_eV_of_the_valence_band_top_percent": {"O 2p": 97, "Sr 4d": 1, "the rest": 1}, "shares_within_0.3_eV_of_the_conduction_band_bottom_percent": {"Ta 5d": 50, "Bi 6p": 34, "O 2p": 5, "Sr 4d": 1, "Bi 6s": 1, "the rest": 9}, "shares_of_the_highest_filled_state_percent": {"O 2p": 99, "the rest": 1}, "shares_of_the_lowest_empty_state_percent": {"Bi 6p": 72, "O 2p": 5, "the rest": 22}}, "ground_state": {"method": "r²SCAN", "program": "our DFT code", "energy_above_hull_meV_per_atom": 21, "magnetic_order": "none"}, "notes_on_the_results": {"notes": ["The remaining notes are on the crystal's structure and ground state.", "The crystal lies 21 meV per atom above another structure of this formula, a measured one (COD 1525918) in space group Cmc2_1.", "Without spin–orbit coupling, a wide gap in r²SCAN of an oxide of Bi is typically within about 10% of the measured edge of absorption."]}, "run_times": {"this_property": ["Our DFT code, r²SCAN single point with density of states, 2 runs (14 atoms, 7×7×7 k-mesh, 15×15×15 k-mesh for the density of states): 18 to 23 s each on 16 vCPUs (AMD EPYC).", "Of these, the runs added for the analysis of the shells (methods run: r²SCAN) used 4.8 vCPU-minutes.", "Of these, the runs added for the analysis of the band edges (methods run: r²SCAN) used 6.1 vCPU-minutes.", "A calculation may also rest on runs that weren't added for it."]}}